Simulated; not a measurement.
{"formula": "Cu2SiO3", "space_group": "Cmc2_1", "property": "band gap", "method": {"name": "HSE06, without phonons or spin–orbit coupling, but for the values that name the coupling", "program": "dft", "known_error": "In our tests on 80 compounds of Cu or Ag, HSE06 missed the measured gap by 0.35 eV on average, and was usually too narrow."}, "notes": ["Coordinates of k are in the reciprocal axes of the conventional cell.", "The remaining notes are on the crystal's structure and ground state.", "r²SCAN binds monovalent Cu in oxides too weakly against divalent Cu and the metal, by about 0.1 eV for each Cu atom in our test against measurement. So it makes Cu₂O unstable against CuO and Cu, though the real one is stable."], "caution": "The crystal's structure or ground state is in some doubt; see the notes after the results.", "structure": {"cell": {"a": 10.842, "b": 5.227, "c": 5.051}, "sites": [["Cu", "8b", 0.2375, 0.0981, 0], ["Si", "4a", 0, 0.33, 0.5555], ["O", "4a", 0, 0.4152, 0.8668], ["O", "8b", 0.126, 0.1753, 0.4935]], "relaxed_in": "r²SCAN", "starting_structure": "a calculated one from the Open Quantum Materials Database"}, "values": {"band_gap_eV": 2.97, "gap_type": "indirect", "valence_top_at": "zone-boundary point k = (1, 0, 0)", "conduction_bottom_at": "Γ", "least_direct_gap_eV": 3.21, "least_direct_gap_at": "Γ", "band_gap_with_spin_orbit_eV": 2.96}, "ground_state": {"method": "r²SCAN", "program": "dft", "energy_above_hull_meV_per_atom": 149, "band_gap_eV": 1.64, "magnetic_order": "none"}, "notes_on_the_results": {"notes": ["The gap with spin–orbit coupling is HSE06's, less the 0.01 eV that the coupling takes from the gap in r²SCAN on this structure.", "The remaining notes are on the crystal's structure and ground state.", "The crystal's relaxation moved far from the starting structure."]}, "run_times": {"this_property": ["HSE06 single point with band energies (12 atoms, 90 k-points, bands at 5 k-points): 39 s on 16 vCPUs (AMD EPYC).", "r²SCAN+SOC single point with band energies (12 atoms, 96 k-points, with a search for the band edges over many further k-points): 34 s on 16 vCPUs (AMD EPYC).", "Together these used 19 vCPU-minutes.", "Of these, the runs added for a study of the band edges with spin–orbit coupling (methods run: r²SCAN+SOC) used 9.1 vCPU-minutes.", "A calculation may also rest on runs that weren't added for it."]}}